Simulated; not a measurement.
{"formula": "Ge2VF8", "space_group": "P-1", "property": "magnetic ground state among collinear orders", "method": {"name": "r²SCAN+U+rVV10 (U = 1 eV on V)", "program": "dft", "known_error": "On oxides and halides with a U in our tests, it told rightly whether a magnet has a net moment or is an antiferromagnet in 158 of 184, missed measured ordered moments by 0.3 μB on average, and gave an order to 10 of 11 that really have none. Its competing phases and elements may have used any of our builds. Put on one zero, their energies agreed within 0.13 meV per atom in nine of ten, but about one magnetic run in fifty ended in another state."}, "notes": ["The moments are spins alone, and a site's is that within a sphere whose radius is about 0.4 of its atom's shortest bond.", "A label such as F1 counts that element's sites, in the structure's order.", "In our tests on five chlorides and bromides, the gap in r²SCAN with a U was up to 1.5 eV too narrow. We have tested no fluoride, whose gap may be several eV too narrow.", "A U can give moments to a compound with one d electron that really has none, as it does the metal SrVO₃, and VO₂, whose ions really pair."], "caution": "Some of these results are doubtful; see the notes after them.", "values": {"magnetic_order": "antiferromagnetic", "kind_of_order_is_decided_in_this_method": false, "net_moment_μB_per_formula_unit": 0.0, "site_moments_μB": {"V": [0.77, -0.77], "F1": [0.04, -0.04]}, "list_of_orders": [{"order": "the ground state's order (spins opposed in none of the V–V pairs at 4.83 Å, all at 5.27 Å and half at 7.25 Å)", "energy_meV_per_magnetic_atom": -0.6}, {"order": "spins opposed in all of the V–V pairs at 4.83 Å, all at 5.27 Å and half at 7.25 Å", "energy_meV_per_magnetic_atom": -0.5}, {"order": "spins opposed in none of the V–V pairs at 4.83 Å, none at 5.27 Å and all at 7.25 Å", "energy_meV_per_magnetic_atom": 0.0}, {"order": "parallel spins", "energy_meV_per_magnetic_atom": 0}]}, "structure": {"cell": {"a": 4.808, "b": 5.284, "c": 7.198, "alpha": 109.69, "beta": 104.24, "gamma": 97.15}, "sites": [["Ge", "2i", 0.228, 0.6832, 0.3668], ["V", "1a", 0, 0, 0], ["F", "2i", 0.1865, 0.9331, 0.8144], ["F", "2i", 0.2243, 0.7986, 0.1329], ["F", "2i", 0.2871, 0.335, 0.1695], ["F", "2i", 0.3755, 0.2146, 0.5376]], "relaxed_in": "r²SCAN+U+rVV10 (U = 1 eV on V)", "starting_structure": "a calculated one from the Alexandria database"}, "ground_state": {"method": "r²SCAN+U+rVV10", "program": "dft", "energy_above_hull_meV_per_atom": 121}, "notes_on_the_results": {"notes": ["By their coarse meshes of k-points, the list's energies can be several meV off.", "The lowest orders that were compared lie within 1 meV per magnetic atom of each other, so in this method the crystal would order only below about 10 K, if at all, unless other pairs of spins couple more strongly.", "The crystal's relaxation began in space group C2/m with 11 atoms in the primitive cell, and didn't keep that symmetry.", "The magnetic order is undecided, since the lowest states are too close to rank with confidence. One of them has a net moment of 1.0 μB per formula unit, and the values are for another. Spins are parallel out to 4.81 Å, and opposed in all of the V–V pairs at 5.28 Å and in all at 6.69 Å. The spins form alternating (010) layers, 4.8 Å apart.", "This is the lowest state found from 11 collinear starts. The list's distances and energies, per V, are from rougher runs with fewer k-points, on the structure to which parallel spins first relaxed. With the two compared states relaxed and with the full k-points, this state lies 0.3 meV per V below parallel spins. In the rougher runs, an opposed order at −0.5 meV per V has a gap in r²SCAN+U+rVV10 that is 0.08 eV wider than parallel spins'. The list leaves out further states, from 0.0 up.", "Parallel spins gain 6.8 meV per V by a distortion that changes the crystal's symmetry, to which an opposed order led, and the comparison allows for that.", "The electrons with a U may settle in several states, and this is the lowest that a search found in this cell."]}}